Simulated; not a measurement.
{"formula": "Cs2Ca2NpS6", "space_group": "C2/m", "property": "band gap", "method": {"name": "HSE06, without phonons or spin–orbit coupling", "program": "dft", "known_error": "We have no test on such magnets, and in our tests on four magnetic dioxides of actinides HSE06 missed the measured gap by 0.3 eV on average."}, "notes": ["Whether the gap is direct is judged in the zone of the magnetic cell, which is twice as large as the crystal's primitive cell and folds its bands.", "Spin–orbit coupling, which is left out, splits a partly filled f shell, and may change this gap markedly.", "The remaining notes are on the crystal's structure and ground state.", "A partly filled 5f shell has several states in r²SCAN, and a calculation can end in one that is up to 0.1 eV per atom above the lowest, with another gap and another ranking of the magnetic orders.", "The ground state's moments on neptunium are the spins alone, without the orbital moments that spin–orbit coupling brings. The real moments on neptunium, and their order, may be quite different, or they may vanish.", "r²SCAN puts the filled 5f levels of neptunium too high and the empty ones too low, so the real gap may be much wider than r²SCAN's.", "r²SCAN+rVV10 can choose the wrong magnetic order, or give one to a crystal that really has none."], "values": {"band_gap_eV": 1.87, "gap_type": "indirect, but nearly direct", "least_direct_gap_eV": 1.89, "band_gap_with_spin_orbit_eV": null}, "structure": {"cell": {"a": 6.978, "b": 11.98, "c": 8.471, "beta": 107.06}, "sites": [["Cs", "4g", 0, 0.1743, 0], ["Ca", "4h", 0, 0.3338, 0.5], ["Np", "2c", 0, 0, 0.5], ["S", "4i", 0.2387, 0, 0.3215], ["S", "8j", 0.2157, 0.1519, 0.6797]], "relaxed_in": "r²SCAN+rVV10", "starting_structure": "a calculated one from the Alexandria database"}, "ground_state": {"method": "r²SCAN+rVV10", "program": "dft", "energy_above_hull_meV_per_atom": 90, "band_gap_eV": 1.4, "band_gap_with_spin_orbit_eV": 1.34, "magnetic_order": "antiferromagnetic"}, "notes_on_the_results": {"notes": ["HSE06 with spin–orbit coupling isn't set up here for magnets. The change that the coupling makes in r²SCAN+rVV10 would leave a gap of 1.81 eV, but what it does to this partly filled shell there needn't hold in HSE06."]}, "run_times": {"this_property": ["HSE06 single point with band energies (22 atoms, 12 k-points, bands at 6 k-points, spin-polarised): 15 min on 32 vCPUs (Intel Xeon).", "PBEsol+U single point, 2 runs (22 atoms, 6 k-points, spin-polarised): 28 to 30 s each on 4 vCPUs (Intel Xeon).", "PBEsol+U search for the lowest filling of the orbitals (22 atoms, 6 k-points, spin-polarised, light settings): 24 s on 4 vCPUs (Intel Xeon).", "HSE06 single point (22 atoms, 12 k-points, spin-polarised): 6.8 min on 32 vCPUs (Intel Xeon).", "Together these used 12 vCPU-hours."]}}